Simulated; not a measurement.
{"series": "Ru(dmpd)* → Ru* + dmpd* (dmpd is 2,4-dimethylpentadienyl, C7H11) on Ru(10-15)", "what_changes": "the layer that covers the face", "about": "These values are gathered from the members' own records, and the series may have further members that aren't given here. A pair of members is compared in the methods that have both. The methods disagree on it if two put it in opposite orders, each by more than any stated margin, and it's otherwise too close to tell if one is within that margin. Signs are counted likewise. A percentage is null where the mean size is within the margin. Agreement between methods doesn't show that they're right.", "quantities": [{"quantity": "the top above the reactants, in eV", "methods_and_checks": ["Plane-wave PAW DFT. rev-vdW-DF2 made the structures and vibrations, from starts that learned potentials proposed, and r²SCAN+rVV10, optB88-vdW and RPBE are single points on those structures. optB88-vdW is close kin to rev-vdW-DF2, so their agreement shows little. RPBE has no dispersion, so it binds large fragments too weakly, to the slab and to each other. A star marks what is adsorbed. Energies are electronic, with no zero-point energy unless they say so. PET-MAD ran with D3 dispersion. A covered cell keeps its whole layer, and no barrier to getting through that is counted. Against 15 barriers of small molecules on Ru, Rh, Ir and NiAl, derived from measurements (three are those of functionals that match molecular beams, one of them RPBE), the mean absolute error was 0.41 eV (46% of the mean size) in rev-vdW-DF2, 0.50 (55%) in r²SCAN+rVV10, 0.35 (39%) in optB88-vdW and 0.16 (18%) in RPBE. On average rev-vdW-DF2 put the 7 from the gas 0.56 eV (77%) too low, the 5 splittings on the surface 0.29 eV (31%) too low and the 3 recombinations 0.28 eV (22%) too high. In rev-vdW-DF2, 29 differences between them of over 0.2 eV (0.87 on average) were 58% off, and 86% had the right sign. So rev-vdW-DF2 missed our pass mark (0.2 eV and 25%, with differences under 50% off and 85% right in sign). RPBE met it. Trends between faces are barely tested. No measured case had a halogen, a precursor or a large ligand, or was on Mo or a silicide. That check is of clean faces. Among spectators only two values were checked, water's binding among O on Ru and CO's barrier to burning among O on Rh (with 0.44 of a layer, against the measured 0.5), and the mean absolute error was 0.18 eV (20% of the mean size) in rev-vdW-DF2, 0.33 (37%) in r²SCAN+rVV10, 0.18 (21%) in optB88-vdW and 0.27 (30%) in RPBE. These are too few for a pass."], "members": [{"member": "none", "note": "The Ru–C distance is already 2.60 Å in the minimum before this saddle, which is past what counts as a bond. ", "rev-vdW-DF2": 0.26, "r²SCAN+rVV10": 0.26, "optB88-vdW": 0.25, "RPBE": 0.39}, {"member": "O*, 18 in the cell, or 13.3 a nm²", "note": "On the lowest proposed path DFT couldn't converge this step's saddle, so the barrier is only an estimate, which may be too high or too low. Its own record lists doubts. ", "rev-vdW-DF2": 3.22, "r²SCAN+rVV10": 3.58, "optB88-vdW": 2.99, "RPBE": 2.68}], "agreement": {"margin": 0.05, "all methods but RPBE": {"on_each_member's_sign": {"agree": 2, "disagree": 0}, "on_each_pair's_order": {"agree": 1, "disagree": 0}}, "all methods": {"on_each_member's_sign": {"agree": 2, "disagree": 0}, "on_each_pair's_order": {"agree": 1, "disagree": 0}}, "r²SCAN+rVV10 against rev-vdW-DF2": {"on_each_member's_sign": {"agree": 2, "disagree": 0}, "on_each_pair's_order": {"agree": 1, "disagree": 0}, "mean_difference": 0.18, "mean_absolute_difference_as_percent_of_the_mean_size": 10.3, "mean_absolute_difference_in_changes_between_members_as_percent_of_their_mean_size": 12.2}, "optB88-vdW against rev-vdW-DF2": {"on_each_member's_sign": {"agree": 2, "disagree": 0}, "on_each_pair's_order": {"agree": 1, "disagree": 0}, "mean_difference": -0.12, "mean_absolute_difference_as_percent_of_the_mean_size": 6.9, "mean_absolute_difference_in_changes_between_members_as_percent_of_their_mean_size": 7.4}, "RPBE against rev-vdW-DF2": {"on_each_member's_sign": {"agree": 2, "disagree": 0}, "on_each_pair's_order": {"agree": 1, "disagree": 0}, "mean_difference": -0.205, "mean_absolute_difference_as_percent_of_the_mean_size": 19.3, "mean_absolute_difference_in_changes_between_members_as_percent_of_their_mean_size": 22.6}}}]}